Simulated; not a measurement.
{"formula": "Sc6CoPt5", "space_group": "Cmmm", "property": "magnetic moments under pressure", "method": {"name": "r²SCAN, from cells of slightly less and more volume with the shape and atoms relaxed, at 0 K", "program": "dft", "known_error": "In our tests of r²SCAN on three strongly magnetic metals, the net moment's fall with pressure was within 12% of the measured one in two of them, but three times too small in YFe₂, and in 29 crystals whose d ln m/d ln V was 1 or more, another meta-GGA found no magnetic order in half, and typically differed by a factor of two in the rest."}, "notes": ["The values leave out spin–orbit coupling.", "The remaining notes are on the crystal's structure and ground state.", "r²SCAN puts the magnetic metals Cr, Fe and Co too low in energy beside many of their compounds, so one that has been made can seem unstable, most of all where that element is among its competing phases.", "r²SCAN can give a metal moments that are too large, or that the real one lacks, and can choose the wrong order."], "structure": {"cell": {"a": 4.617, "b": 13.871, "c": 6.533}, "sites": [["Sc", "4k", 0, 0, 0.2478], ["Sc", "8n", 0, 0.335, 0.2484], ["Co", "2b", 0.5, 0, 0], ["Pt", "2c", 0.5, 0, 0.5], ["Pt", "4i", 0, 0.1634, 0], ["Pt", "4j", 0, 0.1704, 0.5]], "relaxed_in": "r²SCAN", "starting_structure": "a calculated one from the Alexandria database"}, "values": {"log_moment_slope_with_log_volume": 0.86, "hydrostatic_bulk_modulus_GPa": 141}, "ground_state": {"method": "r²SCAN", "program": "dft", "energy_above_hull_meV_per_atom": 3, "magnetic_order": "antiferromagnetic"}, "notes_on_the_results": {"notes": ["With 2% less and more volume (steps of 0.02 in ln V), and the shape and atoms relaxed, in the same magnetic order, the pressure changes by +2.96 and −2.70 GPa, which is a bulk modulus of 141 GPa. Each 1% of volume changes a by 0.32%, b by 0.35% and c by 0.33%.", "The integral of the spin density's size, which is 0.23 μB per atom, changes by −1.72% when squeezed and by +1.71% when stretched, so d ln m/d ln V is 0.86."]}, "run_times": {"this_property": ["r²SCAN relaxation in a fixed cell, 6 runs (24 atoms, 216 k-points, spin-polarised): from 34 s (1 step) to 2.8 min (3 steps) on 16 vCPUs, summing to 8.3 min."]}}